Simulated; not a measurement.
{"formula": "Sc5Mg2Rh2Ga", "space_group": "P4/mbm", "property": "relaxed structure and formation energy", "method": {"name": "r²SCAN", "program": "dft", "known_error": "On alloys and other crystals with few anions or none in our tests, it missed measured formation enthalpies by 0.05 eV per atom and volumes by 1.5% on average. Its competing phases and elements may have used any of our builds. Put on one zero, their energies agreed within 0.13 meV per atom in nine of ten, but about one magnetic run in fifty ended in another state."}, "notes": ["A learned potential took the relaxation's first steps, and DFT finished it. No distortion of lower symmetry was looked for, except any that an order of spins or orbitals brings, so the crystal may be unstable against one.", "The hull is built from a list of measured and predicted phases of these elements, in the same method. Most of those were relaxed by a learned potential and then loosely by DFT, which in a few left the potential's cell as it was.", "In our tests the cohesive energies of 22 transition metals missed by 0.4 eV per atom on average, and a compound carries its elements' errors in proportion.", "The states at the Fermi level are averaged over about 0.1 eV.", "A label such as Sc1 counts that element's sites, in the structure's order.", "The formation energy is relative to hcp Sc (ferromagnetic in r²SCAN, unlike the real metal; the moments lower that metal by about 40 meV per Sc atom), hcp Mg, fcc Rh and α-Ga.", "Our list of phases has no other structure of this formula, so none was compared."], "structure": {"cell": {"a": 11.17, "c": 3.351}, "sites": [["Sc", "2c", 0, 0.5, 0.5], ["Sc", "8j", 0.0698, 0.2017, 0.5], ["Mg", "4g", 0.1761, 0.6761, 0], ["Rh", "4g", 0.3703, 0.8703, 0], ["Ga", "2a", 0, 0, 0]], "relaxed_in": "r²SCAN", "before_relaxation": {"source": "a calculated one from the Alexandria database", "space_group": "P4/mbm", "cell": {"a": 11.07, "c": 3.437}, "sites": [["Sc", "2c", 0, 0.5, 0.5], ["Sc", "8j", 0.0701, 0.2013, 0.5], ["Mg", "4g", 0.1756, 0.6756, 0], ["Rh", "4g", 0.3712, 0.8712, 0], ["Ga", "2a", 0, 0, 0]]}}, "values": {"formation_energy_eV_per_atom": -0.546, "energy_above_hull_meV_per_atom": 67, "cohesive_energy_eV_per_atom": 4.27, "band_gap_eV": 0.0, "states_at_fermi_level_per_eV_per_atom": 0.83, "unenhanced_sommerfeld_coefficient_mJ_per_K2_per_mol_of_atoms": 1.96, "density_g_per_cm3": 4.36, "volume_Å3_per_atom": 20.9, "magnetic_order": "none", "dimensions_of_bonding": 3, "is_polar": false, "nearest_neighbours_Å": {"Sc–Rh": 2.61, "Sc–Ga": 2.91, "Mg–Rh": 3.07}, "neighbours": {"Sc1": "4 Rh at 2.65 Å, 4 Mg at 3.25 Å and 6 Sc (2 at 3.35 and 4 at 3.42 Å)", "Sc2": "2 Rh at 2.61 Å (80° apart), 2 Ga at 2.91 Å, 4 Mg (2 at 3.31 and 2 at 3.49 Å) and 5 Sc (2 at 3.35, 2 at 3.37 and 1 at 3.42 Å)", "Mg": "3 Rh (1 at 3.07 and 2 at 3.46 Å), 10 Sc (2 at 3.25, 4 at 3.31 and 4 at 3.49 Å) and 2 Mg at 3.35 Å", "Rh": "6 Sc (4 at 2.61 and 2 at 2.65 Å), 3 Mg (1 at 3.07 and 2 at 3.46 Å) and 2 Rh at 3.35 Å", "Ga": "8 Sc at 2.91 Å"}, "shortest_distances_of_other_pairs_Å": {"Ga–Ga": 3.35}, "lowest_mixture_of_other_formulas": [{"formula": "Sc8RhGa3", "space_group": "P6_3mc", "share_of_atoms": 0.4, "formation_energy_eV_per_atom": -0.615, "structure_is_by_analogy": true}, {"formula": "ScRh", "space_group": "Pm-3m", "share_of_atoms": 0.333, "formation_energy_eV_per_atom": -1.075, "structure_is_from": "the Materials Project"}, {"formula": "ScMg3", "space_group": "P6_3/mmc", "share_of_atoms": 0.267, "formation_energy_eV_per_atom": -0.033, "structure_is_from": "the Materials Project"}], "energy_above_that_mixture_meV_per_atom": 67}, "notes_on_the_results": {"notes": ["No lower state came from starting with parallel or opposed spins."]}, "run_times": {"relaxation_and_ground_state": ["The learned potential PET-MAD, first guess at the structure, which DFT may not use (20 atoms): 12 s on 4 vCPUs (Intel Xeon).", "r²SCAN single point, 2 runs (20 atoms): 25 s (108 k-points, light settings) and 59 s (20 k-points, spin-polarised) on 4 vCPUs (Intel Xeon).", "r²SCAN single point, 10 runs: from 13 s (20 atoms, 108 k-points, spin-polarised, light settings) to 49 s (40 atoms, 54 k-points, spin-polarised, light settings) on 16 vCPUs, summing to 4.1 min.", "r²SCAN relaxation (20 atoms, 108 k-points, 5 steps): 15 s on 16 vCPUs (Intel Xeon).", "r²SCAN single point with band energies (20 atoms, 108 k-points, bands at 84 k-points): 30 s on 16 vCPUs (Intel Xeon).", "Together these used 84 vCPU-minutes."]}}